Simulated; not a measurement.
{"formula": "Na2B2O4(OH)4·6H2O", "space_group": "P-1", "property": "Seebeck coefficient against doping and temperature", "of": {"carriers": "holes"}, "method": {"name": "Boltzmann equation at a constant relaxation time, on HSE06's bands with spin–orbit coupling, as our own script fitted them to its levels and r²SCAN's", "program": "The DFT code and BoltzTraP2 26.3.1", "known_error": "In our only tests with gaps over 1 eV in r²SCAN, on three oxides and TiCoSb, whose gaps reach 2.2 eV, it fell short of all 14 measured coefficients, typically by a third."}, "notes": ["BoltzTraP2 interpolated the bands from 233 k-points that symmetry leaves distinct, and misses further points near the edges by about 2 meV.", "Each mass is that of one parabolic band with as many holes and the same conductivity or Seebeck coefficient.", "The values without an axis are for grains of all orientations side by side. In so low a symmetry the axes are the conductivity's principal ones, which are found anew at each doping and temperature.", "While one sign of carrier conducts, the coefficient depends on how the relaxation time changes with energy, and not on its length. The second set of values has scattering in proportion to the density of states, which in doped crystals missed measurements by more, nearly always falling short, and sometimes had the wrong sign.", "The highest power factor is sought among the dopings of 10¹⁷ to 10²¹ per cm³ that give the coefficient the carriers' own sign, and leave the Fermi level within 0.5 eV of the gap.", "Doping only moves the Fermi level in the static crystal's bands, which is crude at 10²¹ per cm³. Phonon drag and polarons are left out, and whether the crystal can be so doped or so heated isn't calculated.", "The remaining notes are on the crystal's structure and ground state.", "The gap in r²SCAN+rVV10 is typically 20 to 30% too narrow, by our tests."], "caution": "Some of these results are doubtful; see the notes after them.", "values": {"net_doping_per_cm3": [1e+18, 1e+19, 1e+20, 1e+21], "seebeck_coefficient_microvolt_per_K": {"300 K": [758, 559, 360, 156], "600 K": [772, 574, 374, 167], "900 K": [785, 587, 388, 183]}, "seebeck_coefficient_with_scattering_by_density_of_states_microvolt_per_K": {"300 K": [742, 543, 346, 151], "600 K": [772, 574, 375, 170], "900 K": [785, 587, 388, 183]}, "seebeck_coefficient_by_axis_microvolt_per_K": {"best conducting": {"300 K": [756, 558, 359, 154], "600 K": [770, 571, 372, 164], "900 K": [779, 581, 382, 175]}, "second": {"300 K": [760, 562, 363, 164], "600 K": [779, 580, 381, 175], "900 K": [792, 594, 395, 190]}, "third": {"300 K": [758, 560, 360, 146], "600 K": [768, 570, 370, 164], "900 K": [798, 600, 401, 202]}}, "conductivity_over_relaxation_time_1e18_per_ohm_m_s": {"300 K": [0.0017, 0.017, 0.16, 1.4], "600 K": [0.00098, 0.0098, 0.097, 0.86], "900 K": [0.00068, 0.0068, 0.067, 0.6]}, "conductivity_over_relaxation_time_by_axis_1e18_per_ohm_m_s": {"best conducting": {"300 K": [0.003, 0.03, 0.3, 2.7], "600 K": [0.0018, 0.018, 0.18, 1.6], "900 K": [0.0012, 0.012, 0.12, 1.1]}, "second": {"300 K": [0.0013, 0.013, 0.13, 1.2], "600 K": [0.00081, 0.0081, 0.08, 0.73], "900 K": [0.00058, 0.0058, 0.057, 0.52]}, "third": {"300 K": [0.0006, 0.006, 0.06, 0.52], "600 K": [0.00034, 0.0034, 0.034, 0.29], "900 K": [0.00024, 0.0024, 0.024, 0.21]}}, "fermi_level_below_the_valence_band_top_eV": {"300 K": [-0.18, -0.13, -0.07, 0.0], "600 K": [-0.41, -0.29, -0.17, -0.04], "900 K": [-0.64, -0.46, -0.28, -0.09]}, "conductivity_mass_in_electron_masses": {"300 K": [17, 17, 17, 19], "600 K": [29, 29, 29, 33], "900 K": [42, 42, 42, 47]}, "seebeck_mass_in_electron_masses": {"300 K": [7.7, 7.7, 7.6, 6.5], "600 K": [4.3, 4.3, 4.3, 3.6], "900 K": [3.2, 3.2, 3.2, 2.8]}, "highest_power_factor_over_relaxation_time_1e10_W_per_m_K2_s": {"300 K": 3.8, "600 K": 2.5, "900 K": 2.0}, "doping_at_that_power_factor_per_cm3": {"300 K": 7e+20, "600 K": 7e+20, "900 K": 8e+20}, "seebeck_coefficient_at_that_power_factor_microvolt_per_K": {"300 K": 195, "600 K": 203, "900 K": 204}, "gap_of_these_bands_eV": 6.49}, "structure": {"cell": {"a": 6.579, "b": 6.925, "c": 7.149, "alpha": 70.27, "beta": 79.7, "gamma": 65.02}, "sites": [["Na", "1a", 0, 0, 0], ["Na", "1d", 0.5, 0, 0], ["H", "2i", 0.009, 0.6703, 0.499], ["H", "2i", 0.0945, 0.1797, 0.2587], ["H", "2i", 0.1215, 0.5332, 0.2], ["H", "2i", 0.2453, 0.9262, 0.3313], ["H", "2i", 0.3337, 0.5916, 0.1596], ["H", "2i", 0.3342, 0.1288, 0.6463], ["H", "2i", 0.3187, 0.9005, 0.6795], ["H", "2i", 0.3178, 0.4698, 0.9212], ["B", "2i", 0.3087, 0.5089, 0.6305], ["O", "2i", 0.0642, 0.5975, 0.6321], ["O", "2i", 0.1877, 0.0509, 0.2115], ["O", "2i", 0.2017, 0.6126, 0.0975], ["O", "2i", 0.2844, 0.0163, 0.7429], ["O", "2i", 0.3672, 0.7094, 0.5354], ["O", "2i", 0.3884, 0.3647, 0.4969], ["O", "2i", 0.3962, 0.3866, 0.8241]], "relaxed_in": "r²SCAN+rVV10", "starting_structure": "a measured one from the Crystallography Open Database"}, "ground_state": {"method": "r²SCAN+rVV10", "program": "dft", "energy_above_hull_meV_per_atom": 40, "magnetic_order": "none"}, "notes_on_the_results": {"notes": ["The holes are so heavy that they may hop rather than move in bands, which the calculation assumes.", "The bands are r²SCAN's, corrected by a fit to HSE06's own levels at 40 k-points. Near the edges the fit misses a point that is left out of it by about 7 meV, on average.", "The bands have a gap of 6.49 eV, against a gap of 4.85 eV in r²SCAN with spin–orbit coupling.", "Within 0.3 eV of their top, the valence bands have maxima at Γ (one valley) and at the zone-boundary point k = (0.5, 0, 0) (one valley, 0.26 eV lower). Here k is in the reciprocal axes of the conventional cell. Valleys with a barrier of under 15 meV between them count as one.", "The remaining notes are on the crystal's structure and ground state.", "Its volume ends 6% smaller than in the measured structure from which it began. The calculation leaves out thermal and zero-point expansion."]}, "run_times": {"this_property": ["r²SCAN single point, 2 runs (34 atoms): 7 s (48 k-points) and 15 s (150 k-points) on 16 vCPUs (AMD EPYC).", "r²SCAN single point with band energies, 3 runs (34 atoms, 48 k-points): from 6 s (bands at 30 k-points) to 12 s (bands at 155 k-points) on 16 vCPUs (AMD EPYC), summing to 26 s.", "r²SCAN+SOC single point with band energies, 7 runs (34 atoms, 48 k-points): from 15 s (bands at 10 k-points) to 35 s (bands at 77 k-points) on 16 vCPUs (AMD EPYC), summing to 2.8 min.", "Gaussian-process model of a hybrid's correction to the bands, 3 runs: 1 s each on 4 vCPUs (Intel Xeon), summing to 3 s.", "HSE06+SOC single point with band energies, 2 runs (34 atoms, 18 k-points, light settings): 71 s (bands at 12 k-points) and 1.7 min (bands at 18 k-points) on 16 vCPUs (AMD EPYC).", "BoltzTraP2, band interpolation and Boltzmann transport (34 atoms, 8 bands, 233 irreducible k-points): 23 s on 4 vCPUs (Intel Xeon).", "BoltzTraP2, band interpolation and search for valleys (34 atoms, 8 bands, 233 irreducible k-points): 15 s on 4 vCPUs (Intel Xeon).", "Together these used 1.8 vCPU-hours."]}}